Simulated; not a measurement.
{"formula": "Cu2Mg3Si4O14", "space_group": "C2/c", "property": "effective masses", "method": {"name": "r²SCAN without spin–orbit coupling or phonons, as the bare bands' conductivity masses, averaged over each edge's carriers at 300 K", "program": "The DFT code and BoltzTraP2 26.3.1"}, "notes": ["A carrier's mass is the harmonic mean over directions.", "The distance to the next band is the least at one k-point, among the states within 0.1 eV of the edge.", "Values are capped at 50 mₑ. A heavier mass is only rough, and the interpolation's noise can make it far too light.", "Coordinates of k are in the reciprocal axes of the conventional cell.", "The remaining notes are on the crystal's structure and ground state.", "In our tests on oxides and fluorides of Cu or Ag that is beyond divalent, the gap in r²SCAN was typically 45 to 65% narrower than HSE06's, which may itself be too wide."], "caution": "Some of these results are doubtful; see the notes after them.", "values": {"electron_mass_mₑ": 5.6, "electron_masses_by_direction_mₑ": {"at 3° from c": 2.7, "at 3° from the normal to the bc plane": 10, "along b": 18}, "electron_density_of_states_mass_mₑ": 5.4, "effective_density_of_conduction_states_at_300_K_per_cm3": 3.1e+20, "conduction_bottom_at": "Γ", "distance_to_the_next_conduction_band_eV": 0.17, "hole_mass_mₑ": 8.9, "hole_masses_by_direction_mₑ": {"along c": 3.2, "along b": 47, "normal to the bc plane": "over 50"}, "hole_density_of_states_mass_mₑ": 11, "effective_density_of_valence_states_at_300_K_per_cm3": 9.8e+20, "valence_top_at": "zone-boundary point k = (0.5, 0.5, 0)", "distance_to_the_next_valence_band_eV": 0.05}, "structure": {"cell": {"a": 16.966, "b": 7.572, "c": 9.881, "beta": 125.06}, "sites": [["Cu", "4a", 0, 0, 0], ["Cu", "4e", 0, 0.218, 0.25], ["Mg", "4e", 0, 0.6032, 0.25], ["Mg", "8f", 0.1617, 0.0963, 0.8742], ["Si", "8f", 0.1175, 0.3716, 0.6045], ["Si", "8f", 0.1822, 0.2536, 0.1939], ["O", "8f", 0.047, 0.4039, 0.4068], ["O", "8f", 0.0642, 0.0498, 0.4065], ["O", "8f", 0.0712, 0.2569, 0.6811], ["O", "8f", 0.1155, 0.0924, 0.1867], ["O", "8f", 0.1462, 0.4452, 0.2114], ["O", "8f", 0.1947, 0.2695, 0.0467], ["O", "8f", 0.2144, 0.2866, 0.6331]], "relaxed_in": "r²SCAN", "starting_structure": "a calculated one from the Alexandria database"}, "ground_state": {"method": "r²SCAN", "program": "dft", "energy_above_hull_meV_per_atom": 104, "magnetic_order": "none"}, "notes_on_the_results": {"notes": ["Holes, whose edge lies at the zone-boundary point k = (0.5, 0.5, 0): 3.20 mₑ along c, 47.1 along b and 320 normal to the bc plane, with a harmonic mean of 8.91. Their density-of-states mass, with all bands and valleys, is 11.5 mₑ. At the edge's own wavevector, the next band lies 0.31 eV lower. Among the states within 0.1 eV of the edge, that vertical distance falls to about 0.05 eV.", "HSE06 puts the valence top near k = (0, 0.56, 0), so the holes' masses may differ from these.", "The gap of these bands, 0.74 eV, is well under HSE06's with spin–orbit coupling, 2.15, but HSE06 can overstate the gaps of such compounds, so either may be the nearer."], "on_the_method": {"known_error": "We have no test on bands as narrow as its electrons' and holes', whose masses depend strongly on the functional, and whose real carriers often hop as small polarons."}}, "run_times": {"this_property": ["r²SCAN single point with band energies, 6 runs (46 atoms, 48 k-points): from 20 s (bands at 1 k-point) to 3.5 min (bands at 320 k-points) on 16 vCPUs (Intel Xeon), summing to 12 min.", "BoltzTraP2, band interpolation and Boltzmann transport (46 atoms, 6 bands, 518 irreducible k-points): 4 s on 4 vCPUs (AMD EPYC).", "Together these used 3.1 vCPU-hours."]}}